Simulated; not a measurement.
{"material": "amorphous Si₄₉Ta₃₃Sc₁₈ oxide", "family": "silicate, aluminate and oxynitride glasses", "design": {"Al": 0, "Mg": 0, "Sr": 0, "La": 0, "Y": 0, "Sc": 18, "Ta": 33, "Ti": 0, "nitrogen": 0}, "nominal_atomic_percent": {"Si": 15.94, "Ta": 10.73, "Sc": 5.85, "O": 67.48}, "method": "A learned potential (a NEP fitted to r²SCAN) cooled 16 melts of about 398 atoms from 3693 K at 7 K/ps in LAMMPS. Anions were kept from pairing in the melts, and any percentage of N in the name is of the anions. The densities and neighbours are the potential's, at 300 K, over the 16 that stayed amorphous. The mean coordination counts the anions around a cation, which lie within 2.75 Å of Sc, 2.1 Å of Si and 2.6 Å of Ta. The neighbours are counted in the same way. The rest are means over small cells, which the potential quenched faster. r²SCAN in the DFT code relaxed the atoms without spin, in a cell whose volume the potential had set, and HSE06 was run on the result. A gap lies between a cell's highest filled and lowest empty levels at Γ, so tail and defect states count. The formation energy is from the elements' crystals and O₂ and N₂ molecules, with no correction. The quench is many orders of magnitude faster than any real melt's, and the glass has no hydrogen or pores, so a deposited film may be denser or lighter. This composition may crystallise or unmix when it is really melted.", "check_against_measurements": {"summary": "This method's density was compared with 56 measurements on bulk silicate, aluminate and oxynitride glasses, of which 23 were new after the potential's last refit. It was 4% low on average and 11% low at worst, in the only glass with Ta, and a change between two glasses was off by 3.7% (root mean square). Only one glass had Ti, and every one with nitrogen also had Mg, Sr, Sc, Y or La. The number density is the same quantity over the known mean mass, so it has the same errors. No deposited film was compared, and nor was any gap, formation energy or coordination number.", "properties": {"density": {"bar": "met", "least_change_taken_as_resolved": "8%"}, "number density": {"bar": "met", "least_change_taken_as_resolved": "8%"}}}, "density_g_per_cm3": {"mean": 4.152, "standard_error": 0.019}, "atoms_per_nm3": {"mean": 66.999, "standard_error": 0.327}, "mean_coordination": {"mean": 4.717, "standard_error": 0.014}, "formation_energy_ev_per_atom": {"mean": -3.036, "standard_error": 0.005}, "r2scan_gap_ev": {"mean": 4.088, "standard_error": 0.082}, "hse06_gap_ev": {"mean": 5.224, "standard_error": 0.084}, "each_glass_density_g_per_cm3": [4.038, 4.144, 4.05, 4.198, 4.175, 4.221, 4.218, 4.097, 4.203, 4.129, 4.312, 4.039, 4.176, 4.139, 4.214, 4.082], "neighbours": {"Sc": {"O": {"number": 5.538, "distance_angstrom": 2.148}}, "Si": {"O": {"number": 4.004, "distance_angstrom": 1.628}}, "Ta": {"O": {"number": 5.329, "distance_angstrom": 1.968}}}, "small_cells": {"asked": 6, "relaxed": 6, "with_hse06": 6, "whose_relaxation_ended_early": 0, "with_crystalline_order": 0}, "run_times": ["a learned potential's quench at 7 K/ps in LAMMPS, 4 melts to a run, 4 runs (396 to 400 atoms): 2,416 to 2,494 s each on 4 vCPUs (Intel Xeon).", "a learned potential's quench of 6 small cells in LAMMPS (83 atoms): 273 s on 4 vCPUs (AMD EPYC).", "r²SCAN relaxation, 6 runs (77 to 83 atoms): 33 to 116 s each on 16 vCPUs (AMD EPYC, Intel Xeon).", "r²SCAN single point, 6 runs (77 to 83 atoms): 7 to 15 s each on 16 vCPUs (AMD EPYC).", "HSE06 single point, 6 runs (77 to 83 atoms): 14 to 21 s each on 16 vCPUs (AMD EPYC)."]}